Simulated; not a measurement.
{"formula": "Li2SrCl4", "space_group": "I-42d", "property": "Bader charges", "method": {"name": "r²SCAN, with Bader's analysis of the density", "program": "our DFT code", "known_error": "In our tests on over 100 crystals, our DFT code's and VASP's mean charges of an element differed by 0.01 e in the median, and by about 0.3 e at most, in perchlorates, where our DFT code's match a calculation with all the electrons."}, "notes": ["A Bader charge is not an oxidation state: in a salt it's usually smaller, and in an alloy it also counts how the atoms share the space.", "Our own script averages the atoms' charges, and gives any maximum of the density on a bond between two like atoms of a non-metal or metalloid to those atoms.", "The remaining notes are on the crystal's structure and ground state.", "The gap of a halide in r²SCAN is typically 25 to 35% too narrow, by our tests."], "caution": "The crystal's structure or ground state is in some doubt; see the notes after the results.", "structure": {"cell": {"a": 9.153, "c": 7.781}, "sites": [["Li", "8d", 0.4399, 0.25, 0.125], ["Sr", "4a", 0, 0, 0], ["Cl", "16e", 0.03, 0.6941, 0.9122]], "relaxed_in": "r²SCAN", "starting_structure": "a calculated one from the Alexandria database"}, "values": {"mean_charges_e": {"Li": 0.91, "Sr": 1.65, "Cl": -0.87}, "mean_basin_volumes_Å3": {"Li": 3.8, "Sr": 18.4, "Cl": 34.1}}, "ground_state": {"method": "r²SCAN", "program": "our DFT code", "energy_above_hull_meV_per_atom": 36, "magnetic_order": "none"}, "notes_on_the_results": {"notes": ["The remaining notes are on the crystal's structure and ground state.", "Learned potentials relaxed some other structures of this formula and put them higher, and DFT didn't calculate them, so one may still be lower."]}, "run_times": {"this_property": ["Our DFT code, r²SCAN single point with Bader charges (14 atoms, 5×5×5 k-mesh): 25 s on 4 vCPUs (Intel Xeon)."]}}